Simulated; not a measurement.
{"formula": "C20H36BrCuN4", "space_group": "I-4m2", "property": "effective masses", "method": {"name": "r²SCAN+rVV10 without spin–orbit coupling or phonons, as the bare bands' conductivity masses, averaged over each edge's carriers at 300 K", "program": "The DFT code and BoltzTraP2 26.3.1"}, "notes": ["A carrier's mass is the harmonic mean over directions.", "The distance to the next band is the least at one k-point, among the states within 0.1 eV of the edge.", "A density-of-states mass gives the effective density of states at 300 K, and can lie under the conductivity mass where a band isn't parabolic.", "Values are capped at 50 mₑ. A heavier mass is only rough, and the interpolation's noise can make it far too light.", "Coordinates of k are in the reciprocal axes of the conventional cell.", "The remaining notes are on the crystal's structure and ground state.", "r²SCAN+rVV10 puts Cu's and Ag's filled d levels too high, so such a compound's gap is typically 0.6 to 1.1 eV too narrow, and can close."], "values": {"electron_mass_mₑ": 6.0, "electron_masses_by_direction_mₑ": {"in the ab plane": 9.0, "along c": 3.6}, "electron_density_of_states_mass_mₑ": 5.8, "effective_density_of_conduction_states_at_300_K_per_cm3": 3.5e+20, "conduction_bottom_at": "zone-boundary point k = (0.5, 0.5, 0)", "distance_to_the_next_conduction_band_eV": 0.0, "hole_mass_mₑ": "over 50", "hole_masses_by_direction_mₑ": {"in the ab plane": "over 50", "along c": 24}, "hole_density_of_states_mass_mₑ": 14, "effective_density_of_valence_states_at_300_K_per_cm3": 1.3e+21, "valence_top_at": "near k = (0, 0, 0.52)", "distance_to_the_next_valence_band_eV": 0.04}, "structure": {"cell": {"a": 15.107, "c": 5.504}, "sites": [["N", "8i", 0.1694, 0, 0.3079], ["H", "8i", 0.3902, 0, 0.336], ["H", "16j", 0.0585, 0.3224, 0.8727], ["H", "16j", 0.0847, 0.2041, 0.2771], ["H", "16j", 0.081, 0.3214, 0.3126], ["H", "16j", 0.1425, 0.2556, 0.5208], ["Cu", "2a", 0, 0, 0], ["C", "8i", 0.1042, 0, 0.1963], ["C", "8i", 0.2532, 0, 0.4337], ["C", "8i", 0.3265, 0, 0.2427], ["C", "16j", 0.083, 0.2582, 0.4085], ["Br", "2c", 0, 0.5, 0.25]], "relaxed_in": "r²SCAN+rVV10", "starting_structure": "a measured one from the Crystallography Open Database"}, "ground_state": {"method": "r²SCAN+rVV10", "program": "dft", "energy_above_hull_meV_per_atom": 157, "magnetic_order": "none"}, "notes_on_the_results": {"notes": ["Holes, whose edge lies at a point near k = (0, 0, 0.52): 360 mₑ in the ab plane and 24.5 along c, with a harmonic mean of 65. Their density-of-states mass, with all bands and valleys, is 13.8 mₑ. At the edge's own wavevector, the next band lies 0.13 eV lower. Among the states within 0.1 eV of the edge, that vertical distance falls to about 0.04 eV."], "on_the_method": {"known_error": "We have no test on crystals of molecules or on bands as narrow as its electrons' and holes', whose masses depend strongly on the functional, and whose real carriers often hop as small polarons."}}, "run_times": {"this_property": ["r²SCAN+rVV10 single point with band energies, 6 runs (62 atoms, 24 k-points): from 9 s (bands at 1 k-point) to 1.7 min (bands at 320 k-points) on 16 vCPUs (AMD EPYC), summing to 4.5 min.", "BoltzTraP2, band interpolation and Boltzmann transport (62 atoms, 8 bands, 47 irreducible k-points): 3 s on 4 vCPUs (AMD EPYC).", "Together these used 73 vCPU-minutes."]}}